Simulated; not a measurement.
{"formula": "NdSF", "space_group": "P4/nmm", "property": "band gap under pressure", "method": {"name": "r²SCAN, from cells of slightly less and more volume with the shape and atoms relaxed, at 0 K", "program": "our DFT code", "known_error": "In our tests of r²SCAN on nine mostly stiff crystals without moments, the gap's dE/d ln V was on average 1.0 eV from the measured one and its dE/dP 7 meV per GPa, though a soft crystal's error per GPa can be many times that; none of those tests used our PAW files with 4f in the core."}, "notes": ["With 4f held in the core, the band edges are those of the other electrons, and the real crystal may have a 4f level between them.", "The remaining notes are on the crystal's structure and ground state.", "Nd is calculated as trivalent, with its 4f electrons held in the core, so their moment and levels are left out. Its PAW file is pslibrary's, regenerated with an added f projector that was set by agreement with VASP.", "The gap in r²SCAN is typically 20 to 30% too narrow, by our tests."], "values": {"gap_slope_with_pressure_meV_per_GPa": -20.9, "gap_slope_with_log_volume_eV": 2.24, "least_direct_gap_slope_with_log_volume_eV": 2.24, "hydrostatic_bulk_modulus_GPa": 107}, "structure": {"origin_choice": 2, "cell": {"a": 3.946, "c": 6.935}, "sites": [["Nd", "2c", 0.25, 0.25, 0.2281], ["S", "2c", 0.25, 0.25, 0.6487], ["F", "2a", 0.75, 0.25, 0]], "relaxed_in": "r²SCAN", "starting_structure": "a measured one from the Crystallography Open Database"}, "ground_state": {"method": "r²SCAN", "program": "our DFT code", "energy_above_hull_meV_per_atom": 0, "band_gap_eV": 1.66, "magnetic_order_without_4f_moments": "none"}, "notes_on_the_results": {"notes": ["With 2% less and more volume (steps of 0.02 in ln V), and the shape and atoms relaxed, the pressure changes by +2.24 and −2.05 GPa, which is a bulk modulus of 107 GPa. Each 1% of volume changes a by 0.32% and c by 0.37%.", "The r²SCAN gap changes by −47 meV when squeezed and by +43 meV when stretched, so dE/d ln V is 2.24 eV and dE/dP is −20.9 meV per GPa.", "The gap stays direct, so the least direct gap has nearly the same slope."]}, "run_times": {"this_property": ["Our DFT code, r²SCAN relaxation in a fixed cell, 5 runs (6 atoms, 384 k-points): from 12 s (2 steps) to 17 s (4 steps) on 4 vCPUs (AMD EPYC), summing to 72 s.", "Our DFT code, r²SCAN single point with band energies, 3 runs (6 atoms, 96 k-points): from 7 s (bands at 43 k-points) to 7 s (bands at 42 k-points) on 4 vCPUs (AMD EPYC), summing to 21 s.", "Together these used 6.2 vCPU-minutes."]}}